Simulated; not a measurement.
{"step": "SiHCl3* → SiCl3* + H*", "covered_by": "F*, 16 in the cell, or 10.1 a nm²", "face": "MnP-type RhSi(011)", "about": "Part of a network of reactions for the thermal atomic layer deposition of RhSi on itself. The slab was cut from the crystal at rev-vdW-DF2's lattice (a = 5.570, b = 3.107, c = 6.393 Å), and is 7.0 Å thick, with its lowest 50% of atoms held and Si outermost. In rev-vdW-DF2 it had the lowest surface energy of 38 endings of 9 low-index faces that aren't polar, each in its smallest cell, at chemical potentials midway between those of the film's equilibria with its two neighbouring solids. In rev-vdW-DF2's tests of this slab with Cl, CO and an adatom, a finer k-mesh than the energies' moved an energy of adsorption by up to 0.02 eV (1.2%), and more held layers by 0.05 eV (3.8%), where the percentages are of those energies' mean size. The film is taken to be this form of the crystal, though it may grow in another, or be amorphous.", "method": "Plane-wave PAW DFT in our DFT code. rev-vdW-DF2 made the structures and vibrations, from starts that learned potentials proposed, and r²SCAN+rVV10, optB88-vdW and RPBE are single points on those structures. optB88-vdW is close kin to rev-vdW-DF2, so their agreement shows little. RPBE has no dispersion, so it binds large fragments too weakly, to the slab and to each other. A star marks what is adsorbed. Energies are electronic, with no zero-point energy unless they say so. PET-MAD ran with D3 dispersion. The slab is Rh48Si48, with its lowest 48 atoms held, in a cell of 1.58 nm² by 25 Å, with a dipole correction. Its k-mesh is 2×2 shifted for structures and 2×2 shifted for energies, which are extrapolated from a Gaussian smearing of 0.2 eV. Each energy had a search for lower electronic states. rev-vdW-DF2's also tested for a magnet, and the other methods have spin only where it found one. In a bond or a structure the slab's atoms are marked (s) and the layer's (l), and z is from the slab's highest atom under the layer alone. Atoms count as bonded within 1.22 times the sum of their covalent radii plus 0.1 Å, and hollows of different stacking aren't told apart. Wavenumbers are with the slab held still, so by the reduced mass the stretch of a bond to one of its atoms is too low, by up to about half where that atom is much the lighter. The layer is held still too, so the stretch of a heavy atom's bond to one of its light atoms can be several times too low. The layer's copies are spectators, and whatever the equation names is added to them. Every structure has that same count, which stay whole on the slab but are arranged anew, and its energy is taken against the layer alone, as its own search arranged it, which needn't be the lowest way. What is added can squeeze the spectators into the rest of a small cell, which can cost more than on a wide face at this coverage. Only a metal atom that is added, bare or in a complex, may bond to spectators, and not if one of its ligands is their like. Any other bond to one counts as another species, and so as another step. Whether such a layer would form, or last at a process's temperature, isn't tested here. Each reactant and product is at its lowest found, in a cell of its own with the whole layer. But SiHCl3* was sought by landing the free molecule, so a lower form may lie behind a barrier. A path may pass through such a form, and the values still count from the given one.", "the_layer_alone_in_rev-vdW-DF2": {"copies_by_their_bonds": {"F to 1 Si": 13, "F to 1 Rh and 1 Si": 3}, "it_rebuilds_the_face": "It moves atoms of the slab by up to about 1.8 Å."}, "search": "The learned potential PET-MAD began 18 scans and 40 guesses with the bonds half made, tried tops in 96 further arrangements of the spectators, and refined the lowest. DFT tried 2 of its lowest paths, and a lower one may exist. Moves between sites, of the spectators too, are taken to be faster than the step.", "known_errors": ["Against 15 barriers of small molecules on Ru, Rh, Ir and NiAl, derived from measurements (three are those of functionals that match molecular beams, one of them RPBE), the mean absolute error was 0.41 eV (46% of the mean size) in rev-vdW-DF2, 0.50 (55%) in r²SCAN+rVV10, 0.35 (39%) in optB88-vdW and 0.16 (18%) in RPBE. On average rev-vdW-DF2 put the 7 from the gas 0.56 eV (77%) too low, the 5 splittings on the surface 0.29 eV (31%) too low and the 3 recombinations 0.28 eV (22%) too high. In rev-vdW-DF2, 29 differences between them of over 0.2 eV (0.87 on average) were 58% off, and 86% had the right sign. So rev-vdW-DF2 missed our pass mark (0.2 eV and 25%, with differences under 50% off and 85% right in sign). RPBE met it. Trends between faces are barely tested. No measured case had a halogen, a precursor or a large ligand, or was on Mo or a silicide.", "That check is of clean faces. Among spectators only two values were checked, water's binding among O on Ru and CO's barrier to burning among O on Rh (with 0.44 of a layer, against the measured 0.5), and the mean absolute error was 0.18 eV (20% of the mean size) in rev-vdW-DF2, 0.33 (37%) in r²SCAN+rVV10, 0.18 (21%) in optB88-vdW and 0.27 (30%) in RPBE. These are too few for a pass.", "A lower arrangement may exist. A fragment that is no step's reactant has seldom had such a start.", "Of 161 random states and tops on covered faces, a search twice as long from another seed found one lower by over 0.1 eV for 29 (18%), by 1.12 eV at most, and only a higher one for 25. It found one for 1 of the 2 that had none.", "In 14 random cases with no spin in the narrower cells, VASP's r²SCAN+rVV10 gave the saddles' heights over their two ends within 0.008 eV of this program's on average (1.0% of their mean size), and 0.04 eV at worst."], "outcome": "The top is a saddle that was converged on DFT's forces, with a negative curvature along its mode. DFT relaxations from its two sides gave the structures before and after it. Those could stop at 0.05 eV/Å, so either may be a shelf and no true minimum.", "top_above_the_reactants_eV": {"covered": {"rev-vdW-DF2": 0.68, "r²SCAN+rVV10": 0.63, "optB88-vdW": 0.81, "RPBE": 1.16, "range": "0.53 eV, 65% of their mean size (0.18 eV without RPBE)"}, "clean": {"rev-vdW-DF2": 0.04, "r²SCAN+rVV10": 0.04, "optB88-vdW": 0.08, "RPBE": 0.14}}, "top_above_the_free_molecule_eV": {"covered": {"rev-vdW-DF2": 0.25, "r²SCAN+rVV10": 0.05, "optB88-vdW": 0.19, "RPBE": 1.81, "range": "1.76 eV, 306% of their mean size (0.20 eV without RPBE)", "signs": "agree"}, "clean": {"rev-vdW-DF2": -0.46, "r²SCAN+rVV10": -0.51, "optB88-vdW": -0.5, "RPBE": 0.37}}, "rise_of_the_top_from_the_clean_face_eV": {"rev-vdW-DF2": 0.71, "r²SCAN+rVV10": 0.56, "optB88-vdW": 0.69, "RPBE": 1.44, "range": "0.88 eV, 104% of their mean size (0.15 eV without RPBE)", "signs": "agree"}, "rates": {"about": "By transition-state theory, at kT/h over the highest in free energy of the top and the two sides, with no tunnelling, diffusion or count of equivalent paths. Where two fragments meet, a constant is per site, and is to be multiplied by both coverages. The adsorbate's atoms vibrate harmonically on a rigid slab, with imaginary modes and those under 50 cm⁻¹ raised to that, which understates the entropy of what is loosely bound. They leave out the layer's own vibrations and the entropy of its arrangements. The products apart have no energy here, so no rise to them is counted.", "°C": [200, 300, 400], "forward": {"rev-vdW-DF2_zero_point_change_to_the_top_eV": -0.07, "rev-vdW-DF2_prefactor_over_the_top_at_300_°C_per_s": "5.2e+11", "log10_rate_constant_per_s": {"rev-vdW-DF2": [5.2, 6.3, 7.1], "r²SCAN+rVV10": [5.8, 6.8, 7.6], "optB88-vdW": [3.8, 5.2, 6.2], "RPBE": [0.1, 2.1, 3.6], "range": [5.7, 4.7, 4.0], "range_without_RPBE": [2.0, 1.6, 1.4]}}, "from_the_gas": {"about": "Of an ideal gas that is trapped at every collision, and then either leaves or takes this step, on 15 sites a nm². It assumes a free way to where the path begins, which may be a ready hole in the layer, so the real chance may be orders of magnitude lower.", "collisions_per_site_and_s_at_10_Pa": [6900.0, 6300.0, 5800.0], "log10_chance_per_collision_if_the_way_in_is_free": {"rev-vdW-DF2": [-7.3, -6.7, -6.3], "r²SCAN+rVV10": [-5.2, -5.0, -4.8], "optB88-vdW": [-6.6, -6.2, -5.8], "RPBE": [-23.9, -20.4, -18.0], "range": [18.7, 15.4, 13.2], "range_without_RPBE": [2.1, 1.7, 1.5]}}}, "in_rev-vdW-DF2": {"apart": {"SiHCl3*": "no bond to the slab", "H*": "H to 2 Rh"}, "along_the_path": {"before": {"eV_against_the_top_on_the_structures_mesh": -0.48, "parting_Si2–H3_Å": 1.55, "bonded": "no bond to the slab"}, "top": {"eV_against_the_top_on_the_structures_mesh": 0.0, "parting_Si2–H3_Å": 1.8, "bonded": "Si to 1 Rh; H to 2 Rh"}, "after": {"eV_against_the_top_on_the_structures_mesh": -0.25, "parting_Si2–H3_Å": 2.11, "bonded": "Cl to 1 Rh; Si to 1 Rh; H to 2 Rh"}}, "at_the_top": {"bonds_to_the_slab_Å": {"Si2–Rh(s)": [2.91], "H3–Rh(s)": [1.7, 1.99]}, "own_bonds_Å": {"Cl1–Si2": 2.05, "Si2–H3": 1.8, "Si2–Cl4": 2.04, "Si2–Cl5": 2.04}, "bader_charge_e": 0.17, "bader_charges_e": {"Cl1": -0.67, "Si2": 2.46, "H3": -0.28, "Cl4": -0.67, "Cl5": -0.66}, "work_function_eV": {"the_layer_alone": 6.76, "with_it": 6.49}, "wavenumbers_cm-1": "136i 52 76 97 108 131 169 197 204 384 474 554 566 585 1533", "to_the_nearest_spectators_Å": ["Si2–F(l) 2.62", "Cl1–F(l) 2.93", "Si2–F(l) 3.00"], "structure_Å": "Cl1 0.00 0.00 1.32; Si2 -1.64 -1.21 1.03; H3 -1.23 -1.74 -0.64; Cl4 -1.22 -3.10 1.65; Cl5 -3.10 -0.53 2.28; Rh(s) -2.31 -1.12 -1.80; Rh(s) -0.22 -2.95 -1.87; F(l) -2.26 1.20 0.19; F(l) 1.85 -2.14 0.57; F(l) -4.32 -2.48 0.60"}}, "notes": ["SiHCl3* is bound differently on the clean face (H to 1 Rh), so the two faces' values are of unlike states.", "In RPBE the reactant lies above the free molecule at this structure, so barriers and rates from that state mean little there."], "doubts": ["The barrier to getting through the layer from the gas has no estimate here, and may be what limits this step."], "notes_on_the_results": {"doubts": ["SiHCl3*, with the layer, moves an atom of the slab by about 1.71 Å, so it doesn't simply lie on the face as that was cut.", "H*, with the layer, moves an atom of the slab by about 1.73 Å, so it doesn't simply lie on the face as that was cut.", "The top, with the layer, moves an atom of the slab by about 1.68 Å, so it doesn't simply lie on the face as that was cut."]}, "run_times": ["a search for a fragment's layers with the learned potential PET-MAD (128 atoms): 7,575 s on 16 vCPUs (AMD EPYC).", "anneals by molecular dynamics, and relaxations with a learned potential, and not DFT (112 atoms): 118 s on one shared H100.", "relaxations with a learned potential, and not DFT (112 atoms): 3 s on one shared H100.", "rev-vdW-DF2 relaxation of a slab in our DFT code, 5 runs (112 atoms): 119 to 319 s each on 16 vCPUs (AMD EPYC, Intel Xeon).", "rev-vdW-DF2 single point on a slab in our DFT code, with a search for lower electronic states, 6 runs (112 to 117 atoms): 35 to 867 s each on 16 vCPUs (AMD EPYC, Intel Xeon).", "a search for a fragment's poses with the learned potential PET-MAD (101 atoms): 666 s on 16 vCPUs (AMD EPYC).", "a search for a step's saddles with the learned potential PET-MAD, 2 runs (101 to 117 atoms): 1,610 to 2,328 s each on 16 vCPUs (AMD EPYC).", "a search for a fragment's poses among spectators with the learned potential PET-MAD (117 atoms): 983 s on 16 vCPUs (AMD EPYC).", "rev-vdW-DF2 search for a saddle and its ends in our DFT code, with the learned potential PET-MAD choosing the steps (117 atoms): 1,554 s on 16 vCPUs (Intel Xeon).", "r²SCAN+rVV10 single point on a slab in our DFT code, with a search for lower electronic states, 3 runs (112 to 117 atoms): 148 to 321 s each on 16 vCPUs (AMD EPYC, Intel Xeon).", "optB88-vdW single point on a slab in our DFT code, with a search for lower electronic states, 3 runs (112 to 117 atoms): 39 to 143 s each on 16 vCPUs (AMD EPYC, Intel Xeon).", "RPBE single point on a slab in our DFT code, with a search for lower electronic states, 3 runs (112 to 117 atoms): 31 to 71 s each on 16 vCPUs (AMD EPYC, Intel Xeon).", "rev-vdW-DF2 force constants of an adsorbate by finite differences in our DFT code (117 atoms): 675 s on 16 vCPUs (AMD EPYC)."]}